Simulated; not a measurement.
{"material": "amorphous Zr₀.₈Hf₀.₂O₂ on SiGe", "family": "amorphous insulators on silicon, germanium and other cubic channels", "design": {"channel": "SiGe", "host": "Zr", "guest": "Hf", "share": 0.2, "nitrogen": 0}, "what": "one cell of amorphous Zr₀.₈Hf₀.₂O₂", "formula": "Hf7Zr28O70", "method": "Quenched from the melt with the learned potential PET-MAD, which also gave the vibrations, and relaxed with its cell in r²SCAN (our DFT code). The gap with vibrations is from one snapshot, so its difference from the gap at rest is noisy. A gap is at Γ. It passes over one filled level for every 20 anions, and up to as many empty ones that are spread over fewer than ten atoms. The optical permittivity is from r²SCAN in VASP.", "check_against_measurements": {"summary": "This method failed its check, against internal photoemission from one group on 12 channels and photoemission from seven groups on silicon. Between channels, a change in the insulator's conduction edge over the channel's valence edge was 0.68 eV off (root mean square), where 0.5 was allowed and predicting no change gives 0.70. A change of insulator was 0.69 eV off for electrons, against 0.64, and 0.87 for holes, against 0.92. Without silica, both were about twice as far off as predicting no change. Against internal photoemission, the conduction edges of insulators other than silica lay 0.5 eV too low on silicon, on average, and 0.5 eV too high on germanium. Barriers for holes were 0.7 eV too high on average, and Al₂O₃'s and HfO₂'s on silicon 0.9 to 2.3 eV too high. Nine of the alloy channels weren't compared, SiGe among them. The channel's gap, which the barrier for electrons subtracts, is unchecked, as are the density, the permittivity and the bonds.", "properties": {}}, "caveats": ["By our own rule, a cell is partly crystallised if its cations' strongest Bragg peak is over half a perfect crystal's. Glassy ones have 0.15 to 0.4 of it, and some lie between.", "The hybrid's gaps of these glasses can miss those of real films by about 2 eV either way. Silica's is 9.9 eV against a measured 8.9 (Afanas'ev and Stesmans, 2000)."], "quench_ps": 14.1, "partly_crystallised": false, "density_g_cm3": 6.187, "optical_permittivity_zz": 4.575, "gap_ev": {"r2scan": 4.41, "hse06": 5.513, "dielectric_dependent_pbe0": 5.979, "dielectric_dependent_pbe0_with_vibrations": 5.743}, "cations": {"Hf": {"anions_around": 6.714, "median_bond_angstrom": 2.111}, "Zr": {"anions_around": 6.821, "median_bond_angstrom": 2.147}}, "largest_force_left_ev_angstrom": 0.023, "structure_from_learned_potential": {"lattice_angstrom": [[10.982, 0.0, 0.0], [0.0, 10.982, 0.0], [0.0, 0.0, 10.982]], "sites_fractional": [["O", 0.241, 0.3292, 0.9946], ["O", 0.6499, 0.4262, 0.86], ["O", 0.2048, 0.5958, 0.0572], ["O", 0.1914, 0.0105, 0.6697], ["O", 0.4669, 0.4807, 0.0398], ["O", 0.5924, 0.8984, 0.235], ["Zr", 0.7872, 0.0022, 0.4751], ["Zr", 0.0631, 0.3835, 0.8382], ["Zr", 0.4096, 0.3024, 0.0692], ["Zr", 0.7849, 0.3397, 0.9557], ["Zr", 0.9343, 0.2672, 0.3554], ["Hf", 0.3553, 0.6423, 0.4816], ["Zr", 0.1162, 0.3002, 0.1245], ["O", 0.9297, 0.4415, 0.4471], ["O", 0.3374, 0.7327, 0.8343], ["O", 0.4772, 0.1692, 0.2059], ["Zr", 0.3235, 0.949, 0.5239], ["O", 0.5583, 0.7054, 0.5271], ["O", 0.9059, 0.8771, 0.8396], ["Zr", 0.321, 0.2789, 0.3679], ["O", 0.3631, 0.7553, 0.1149], ["O", 0.1927, 0.2405, 0.7685], ["Zr", 0.8153, 0.6343, 0.1748], ["Hf", 0.6019, 0.1053, 0.9569], ["O", 0.2275, 0.6496, 0.2973], ["O", 0.6769, 0.3005, 0.6423], ["O", 0.453, 0.9445, 0.8053], ["O", 0.1695, 0.6517, 0.5251], ["O", 0.6245, 0.1005, 0.4087], ["O", 0.9972, 0.0272, 0.9945], ["Zr", 0.7637, 0.6769, 0.5392], ["Zr", 0.6521, 0.8501, 0.0566], ["O", 0.0068, 0.5686, 0.8841], ["Zr", 0.8476, 0.3958, 0.6125], ["O", 0.3615, 0.7895, 0.6067], ["O", 0.9507, 0.7019, 0.4588], ["O", 0.8881, 0.5941, 0.6599], ["O", 0.0658, 0.3893, 0.2737], ["Zr", 0.1811, 0.6485, 0.8769], ["O", 0.2129, 0.4892, 0.7852], ["O", 0.2444, 0.447, 0.449], ["O", 0.8861, 0.2184, 0.5356], ["O", 0.2467, 0.2315, 0.5411], ["Zr", 0.8824, 0.6977, 0.8115], ["O", 0.4905, 0.9755, 0.0509], ["O", 0.3273, 0.0729, 0.3769], ["O", 0.6942, 0.5077, 0.5745], ["Hf", 0.4265, 0.9827, 0.2385], ["O", 0.724, 0.8429, 0.4378], ["O", 0.9984, 0.6377, 0.2185], ["Hf", 0.8088, 0.0182, 0.7708], ["O", 0.9223, 0.9371, 0.5855], ["O", 0.2602, 0.9372, 0.1785], ["Zr", 0.1461, 0.0417, 0.2915], ["O", 0.0809, 0.7713, 0.7486], ["O", 0.7483, 0.1716, 0.8645], ["O", 0.4302, 0.0703, 0.6147], ["O", 0.2503, 0.0196, 0.9068], ["O", 0.4589, 0.6055, 0.3302], ["O", 0.739, 0.6325, 0.3401], ["Zr", 0.0821, 0.9561, 0.848], ["O", 0.4429, 0.1897, 0.9166], ["O", 0.538, 0.762, 0.9372], ["O", 0.7667, 0.6864, 0.9534], ["O", 0.4815, 0.2977, 0.4388], ["O", 0.8793, 0.3752, 0.795], ["Zr", 0.9041, 0.996, 0.1398], ["Zr", 0.5157, 0.7763, 0.7295], ["Zr", 0.0596, 0.8023, 0.5608], ["Zr", 0.6695, 0.1726, 0.2403], ["O", 0.0111, 0.1577, 0.1981], ["O", 0.6936, 0.0467, 0.6312], ["Hf", 0.6093, 0.5818, 0.9638], ["Zr", 0.5623, 0.186, 0.5609], ["O", 0.6291, 0.2631, 0.0582], ["Zr", 0.269, 0.3905, 0.6327], ["O", 0.8362, 0.0775, 0.3125], ["Zr", 0.367, 0.5801, 0.1701], ["O", 0.0375, 0.9008, 0.2276], ["O", 0.0712, 0.146, 0.4256], ["O", 0.0542, 0.3597, 0.6453], ["Hf", 0.5849, 0.7464, 0.3402], ["O", 0.2388, 0.188, 0.2064], ["O", 0.9774, 0.3218, 0.9983], ["Zr", 0.0746, 0.1697, 0.6131], ["O", 0.8226, 0.8231, 0.1377], ["O", 0.7775, 0.3084, 0.2714], ["O", 0.6166, 0.6779, 0.1433], ["O", 0.5438, 0.6029, 0.7854], ["O", 0.9792, 0.0987, 0.7617], ["O", 0.4343, 0.3018, 0.6938], ["Zr", 0.3374, 0.1203, 0.7742], ["O", 0.4179, 0.8531, 0.3823], ["O", 0.761, 0.4874, 0.0687], ["O", 0.721, 0.7668, 0.702], ["Zr", 0.0694, 0.5587, 0.3848], ["Zr", 0.3588, 0.8696, 0.9581], ["Hf", 0.562, 0.446, 0.6901], ["O", 0.7225, 0.0532, 0.1019], ["O", 0.152, 0.8155, 0.9784], ["O", 0.4064, 0.5198, 0.6055], ["O", 0.3343, 0.3968, 0.2176], ["O", 0.1594, 0.9068, 0.4444], ["O", 0.687, 0.9508, 0.8952], ["Zr", 0.1562, 0.7613, 0.1614]]}, "structure_after_r2scan": {"lattice_angstrom": [[10.984, 0.028, 0.132], [0.028, 10.721, -0.015], [0.132, -0.015, 11.225]], "sites_fractional": [["O", 0.234, 0.3292, 0.0136], ["O", 0.6296, 0.4102, 0.8538], ["O", 0.2321, 0.609, 0.0463], ["O", 0.1974, 0.0153, 0.6952], ["O", 0.4646, 0.4741, 0.0494], ["O", 0.5964, 0.8856, 0.2368], ["Zr", 0.7794, 0.0052, 0.4689], ["Zr", 0.0464, 0.3924, 0.8211], ["Zr", 0.3942, 0.2916, 0.0905], ["Zr", 0.773, 0.3226, 0.9356], ["Zr", 0.9221, 0.2601, 0.3381], ["Hf", 0.4104, 0.68, 0.4992], ["Zr", 0.0929, 0.2506, 0.0907], ["O", 0.9245, 0.4236, 0.4392], ["O", 0.3336, 0.7652, 0.8414], ["O", 0.4723, 0.1545, 0.2159], ["Zr", 0.315, 0.9455, 0.5406], ["O", 0.5969, 0.6776, 0.5019], ["O", 0.9039, 0.8894, 0.8755], ["Zr", 0.2884, 0.2776, 0.3719], ["O", 0.3641, 0.7753, 0.1434], ["O", 0.1826, 0.2577, 0.7818], ["Zr", 0.8315, 0.6157, 0.14], ["Hf", 0.5836, 0.093, 0.9417], ["O", 0.2182, 0.6348, 0.2885], ["O", 0.6677, 0.3023, 0.6156], ["O", 0.4538, 0.9814, 0.837], ["O", 0.2377, 0.756, 0.5459], ["O", 0.621, 0.0992, 0.4054], ["O", 0.0144, 0.0673, 0.0073], ["Zr", 0.7802, 0.6995, 0.5526], ["Zr", 0.6545, 0.8425, 0.0571], ["O", 0.0076, 0.5798, 0.8968], ["Zr", 0.8465, 0.3701, 0.5989], ["O", 0.4434, 0.8202, 0.6243], ["O", 0.999, 0.6809, 0.4445], ["O", 0.9293, 0.6521, 0.655], ["O", 0.0361, 0.3748, 0.2307], ["Zr", 0.1897, 0.6588, 0.8795], ["O", 0.1949, 0.5072, 0.7626], ["O", 0.2057, 0.44, 0.455], ["O", 0.8814, 0.1838, 0.5136], ["O", 0.2492, 0.221, 0.5656], ["Zr", 0.8952, 0.7087, 0.8234], ["O", 0.4924, 0.9757, 0.063], ["O", 0.3176, 0.0635, 0.3854], ["O", 0.7296, 0.5217, 0.6088], ["Hf", 0.4213, 0.9623, 0.2495], ["O", 0.7451, 0.8308, 0.4211], ["O", 0.0085, 0.6287, 0.1884], ["Hf", 0.7998, 0.9936, 0.7557], ["O", 0.895, 0.9041, 0.5887], ["O", 0.2501, 0.9515, 0.1809], ["Zr", 0.1412, 0.0379, 0.3075], ["O", 0.0819, 0.7875, 0.765], ["O", 0.7355, 0.1532, 0.8464], ["O", 0.4234, 0.0691, 0.6258], ["O", 0.2429, 0.0384, 0.9227], ["O", 0.4656, 0.6196, 0.3304], ["O", 0.7748, 0.6106, 0.3075], ["Zr", 0.0821, 0.9724, 0.8551], ["O", 0.4338, 0.2033, 0.9256], ["O", 0.5219, 0.7552, 0.9588], ["O", 0.7582, 0.6819, 0.9476], ["O", 0.4473, 0.297, 0.4504], ["O", 0.8629, 0.3938, 0.7825], ["Zr", 0.9083, 0.9839, 0.136], ["Zr", 0.5382, 0.808, 0.7751], ["Zr", 0.0583, 0.7904, 0.5744], ["Zr", 0.6625, 0.1521, 0.2231], ["O", 0.0068, 0.134, 0.2152], ["O", 0.6831, 0.0385, 0.6237], ["Hf", 0.6019, 0.568, 0.961], ["Zr", 0.5445, 0.184, 0.5498], ["O", 0.6271, 0.2426, 0.0527], ["Zr", 0.2712, 0.3963, 0.6293], ["O", 0.8221, 0.0568, 0.2958], ["Zr", 0.3736, 0.5817, 0.179], ["O", 0.0348, 0.8916, 0.2398], ["O", 0.0975, 0.1975, 0.4115], ["O", 0.0335, 0.3398, 0.6398], ["Hf", 0.6261, 0.7184, 0.3208], ["O", 0.234, 0.1952, 0.2067], ["O", 0.9643, 0.317, 0.9721], ["Zr", 0.0797, 0.1522, 0.599], ["O", 0.8293, 0.8094, 0.1257], ["O", 0.7628, 0.2947, 0.2621], ["O", 0.6248, 0.6628, 0.138], ["O", 0.5505, 0.6139, 0.7858], ["O", 0.9693, 0.0832, 0.7446], ["O", 0.4311, 0.3096, 0.7012], ["Zr", 0.3329, 0.1401, 0.7816], ["O", 0.4126, 0.8523, 0.3993], ["O", 0.754, 0.4705, 0.0453], ["O", 0.728, 0.7844, 0.7105], ["Zr", 0.0658, 0.5345, 0.3479], ["Zr", 0.3474, 0.8877, 0.9789], ["Hf", 0.5664, 0.4547, 0.6881], ["O", 0.7308, 0.0328, 0.081], ["O", 0.1453, 0.8249, 0.9884], ["O", 0.4106, 0.5249, 0.602], ["O", 0.3452, 0.4024, 0.2389], ["O", 0.1207, 0.9635, 0.4854], ["O", 0.6659, 0.9261, 0.879], ["Zr", 0.1562, 0.76, 0.1634]]}, "run_times": ["r²SCAN and HSE06 on the channel's crystal in our DFT code (8 atoms): 40 s on 16 vCPUs (AMD EPYC).", "melt, quench and vibrations of the glass with PET-MAD, 6 runs (105 atoms): 776 to 2,480 s each on 4 vCPUs (AMD EPYC, Intel Xeon).", "r²SCAN relaxation of the glass in our DFT code, 6 runs (105 atoms): 126 to 591 s each on 16 vCPUs (AMD EPYC, Intel Xeon).", "levels of the glass in our DFT code, once with HSE06 and twice with dielectric-dependent PBE0, 6 runs (105 atoms): 230 to 538 s each on 16 vCPUs (AMD EPYC, Intel Xeon).", "melt and quench of the insulator on the channel with PET-MAD, 10 runs (224 atoms): 1,192 to 1,478 s each on 16 vCPUs (AMD EPYC).", "r²SCAN relaxation of the stack in our DFT code, 10 runs (224 atoms): 234 to 833 s each on 16 vCPUs (AMD EPYC, Intel Xeon)."]}